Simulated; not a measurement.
{"formula": "SbP3O9", "space_group": "C222_1", "property": "large polarons", "method": {"name": "r²SCAN, by Fröhlich's model and Feynman's solution of it, from the band masses, the Born charges and the vibrations at Γ", "program": "dft", "known_error": "In our tests on six simple semiconductors and halides, the electrons' coupling lay within 20% of the value that follows from measurements in five (listed by Devreese, arXiv:cond-mat/0004497) and was half of it in CuCl (whose measured phonon we took from memory), and holes, edges of d or f bands and compounds of Pb, Bi or Po weren't tested."}, "notes": ["Spin–orbit coupling is left out. Where an edge is made of the levels of Sb, other than s levels, it can change that carrier's mass severalfold, and the other values change with the mass.", "Masses are in electron masses, at the polar phonons' energy from each band edge, and α is the Fröhlich coupling. The model leaves out short-range forces, which can trap a carrier whatever its α.", "Here k is in the reciprocal vectors of the cell that is given.", "The remaining notes are on the crystal's structure and ground state.", "The gap in r²SCAN is typically 20 to 30% too narrow, by our tests.", "With spin–orbit coupling a gap in r²SCAN is usually too narrow, so it needn't be nearer the real one than the gap without."], "caution": "Some of these results are doubtful; see the notes after them.", "values": {"electron_frohlich_coupling": 6.93, "electron_polaron_binding_meV": null, "electron_polaron_mass_m_e": null, "hole_frohlich_coupling": 8.51, "hole_polaron_binding_meV": null, "hole_polaron_mass_m_e": null, "mean_longitudinal_polar_phonon_meV": 41}, "structure": {"cell": {"a": 8.684, "b": 11.261, "c": 7.062}, "sites": [["Sb", "4a", 0.1589, 0, 0], ["P", "4a", 0.7316, 0, 0], ["P", "8c", 0.0174, 0.325, 0.4577], ["O", "4b", 0, 0.3778, 0.25], ["O", "8c", 0.0056, 0.1964, 0.0303], ["O", "8c", 0.119, 0.3942, 0.94], ["O", "8c", 0.1674, 0.3747, 0.5334], ["O", "8c", 0.1819, 0.0279, 0.6777]], "relaxed_in": "r²SCAN", "starting_structure": "a guess, made by putting other elements into another crystal's structure, and relaxing or resizing it with learned potentials"}, "ground_state": {"method": "r²SCAN", "program": "dft", "energy_above_hull_meV_per_atom": 9, "magnetic_order": "none"}, "notes_on_the_results": {"notes": ["ε∞ is 3.00 and ε₀ is too large to be sure of, and 1/ε∞ − 1/ε₀, as a mean over directions, is 0.283. The longitudinal polar modes that screen most lie between 12 and 161 meV. One mean stands for them only roughly.", "Electrons, at a point near k = (0.52, 0.46, 0.41): the conductivity mass is 1.4, and α uses ⟨√m⟩² = 1.5. Summed over the polar modes, α is 6.93, and with a mean phonon of 42 meV the length √(ħ/2mω) is 7.8 Å. The polaron is bound by 334 meV, and its mass is 20. By direction and band, the masses run from about 0.90 to 3.9 or more, so one mass stands for them only roughly. The polaron's binding and mass count as no value, since so strongly coupled a carrier may well trap itself and hop, which a large polaron's model doesn't describe.", "Holes, at the zone-boundary point k = (0, 1, 0.5): the conductivity mass is 2.3, and α uses ⟨√m⟩² = 2.2, over 2 bands. Summed over the polar modes, α is 8.51, and with a mean phonon of 41 meV the length √(ħ/2mω) is 6.5 Å. The polaron is bound by 436 meV, and its mass is 110. The bands' mixing, which is left out, would make the polaron heavier. By direction and band, the masses run from about 1.1 to 5.0 or more, so one mass stands for them only roughly. The polaron's binding and mass count as no value, since so strongly coupled a carrier may well trap itself and hop, which a large polaron's model doesn't describe.", "Each band within 0.12 eV of an edge is calculated out to 0.4 Å⁻¹ from it, and interpolated smoothly between the calculated directions. The conductivity mass is from the carriers' mean squared speed in those bands, by Boltzmann's weights. Their kT is set to two fifths of the phonons' energy, so that a parabolic band's current would be carried at that energy.", "For the coupling and the range of masses, a band is taken as a parabola in each direction, which understates α and the polaron's mass where it flattens further out. Where it doesn't reach the phonons' energy, the parabola is fitted where it comes nearest to that, and is rough. In the coupling, a split-off band counts by its Boltzmann factor at 300 K, or is left out if it's over 0.04 eV away and flat in some direction. A polaron's mass is the conductivity mass times the factor that Feynman's whole solution gives for the ellipsoid that best fits its band.", "The lowest vibration at Γ, at 22 cm⁻¹, is too near zero to tell whether the crystal would distort.", "The stiffness against its softest strain is too small, or too uncertain, to tell whether the structure is mechanically stable.", "The remaining notes are on the crystal's structure and ground state.", "An estimate puts this formula's other structure higher. It rests on a stored DFT result in the DFT code's r²SCAN+rVV10, shifted by a fit to the scale of the DFT code's r²SCAN. Only the shift depends on a structure that a learned potential relaxed."]}, "run_times": {"this_property": ["r²SCAN DFPT Γ-point phonons, permittivity and Born charges with their ground state (26 atoms, 32 k-points, further k-points of its own for the field's response): 86 s on 16 vCPUs (Intel Xeon).", "r²SCAN single point with band energies, 2 runs (26 atoms, 32 k-points): 24 s (bands at 56 k-points) and 43 s (bands at 393 k-points) on 16 vCPUs.", "r²SCAN single point with band energies, 2 runs (26 atoms, 32 k-points): 15 s (bands at 1 k-point) and 24 s (bands at 7 k-points) on 4 vCPUs (Intel Xeon).", "Together these used 43 vCPU-minutes."]}}